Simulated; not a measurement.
{"formula": "Ca2Sb2S5", "space_group": "P2_1/c", "property": "electric field gradients and quadrupole couplings", "method": {"name": "r²SCAN+rVV10", "program": "dft", "known_error": "In our tests on 74 crystals, 83 quadrupole couplings of various elements lay typically 10% from the measured ones, and within 25% four times in five, though small ones can be far off."}, "notes": ["The gradients are for atoms at rest. Vzz is the tensor's principal value of largest size. A coupling is the size of eQVzz/h, for the isotope's tabulated quadrupole moment Q (Stone, IAEA, INDC(NDS)-0833, 2021). A site's number counts its element's sites in the structure's order.", "Spin–orbit coupling is left out, which can move the gradients at and beside Sb. In our tests it moved some heavy elements' by next to nothing, and Bi's in Bi₂Se₃ by over half.", "The remaining notes are on the crystal's structure and ground state.", "The gap in r²SCAN+rVV10 is typically 20 to 30% too narrow, by our tests."], "caution": "Some of these results are doubtful; see the notes after them.", "values": {"sites": {"Ca1": {"Vzz_1e21_V_per_m2": 1.35, "asymmetry": 0.96, "isotope": "43Ca", "quadrupole_coupling_size_MHz": 1.33, "highest_NQR_line_MHz": 0.257}, "Ca2": {"Vzz_1e21_V_per_m2": -1.23, "asymmetry": 0.22, "isotope": "43Ca", "quadrupole_coupling_size_MHz": 1.21, "highest_NQR_line_MHz": 0.259}, "Sb1": {"Vzz_1e21_V_per_m2": -21.3, "asymmetry": 0.12, "Vzz_axis": "at 53° to its shortest bond (to S)", "isotope": "121Sb", "quadrupole_coupling_size_MHz": 280, "highest_NQR_line_MHz": 83.8}, "Sb2": {"Vzz_1e21_V_per_m2": -23.1, "asymmetry": 0.4, "Vzz_axis": "at 36° to its shortest bond (to S)", "isotope": "121Sb", "quadrupole_coupling_size_MHz": 303, "highest_NQR_line_MHz": 88.3}, "S1": {"Vzz_1e21_V_per_m2": 12.8, "asymmetry": 0.07, "isotope": "33S", "quadrupole_coupling_size_MHz": 21.4, "highest_NQR_line_MHz": 10.7}, "S2": {"Vzz_1e21_V_per_m2": 13.2, "asymmetry": 0.01, "isotope": "33S", "quadrupole_coupling_size_MHz": 22.1, "highest_NQR_line_MHz": 11.0}, "S3": {"Vzz_1e21_V_per_m2": 10.8, "asymmetry": 0.51, "isotope": "33S", "quadrupole_coupling_size_MHz": 18.1, "highest_NQR_line_MHz": 9.45}, "S4": {"Vzz_1e21_V_per_m2": 14.5, "asymmetry": 0.16, "isotope": "33S", "quadrupole_coupling_size_MHz": 24.4, "highest_NQR_line_MHz": 12.3}, "S5": {"Vzz_1e21_V_per_m2": -11.4, "asymmetry": 0.44, "isotope": "33S", "quadrupole_coupling_size_MHz": 19.1, "highest_NQR_line_MHz": 9.88}}}, "structure": {"cell": {"a": 15.04, "b": 5.689, "c": 11.33, "beta": 111.17}, "sites": [["Ca", "4e", 0.1059, 0.2211, 0.3068], ["Ca", "4e", 0.3342, 0.231, 0.1672], ["Sb", "4e", 0.124, 0.7421, 0.5721], ["Sb", "4e", 0.3846, 0.6596, 0.9467], ["S", "4e", 0.0976, 0.7225, 0.2754], ["S", "4e", 0.1209, 0.191, 0.0633], ["S", "4e", 0.2983, 0.7309, 0.1581], ["S", "4e", 0.3044, 0.2206, 0.4033], ["S", "4e", 0.4998, 0.0111, 0.6534]], "relaxed_in": "r²SCAN+rVV10", "starting_structure": "a measured one from the Crystallography Open Database"}, "ground_state": {"method": "r²SCAN+rVV10", "program": "dft", "energy_above_hull_meV_per_atom": 1, "magnetic_order": "none"}, "notes_on_the_results": {"notes": ["By Löwdin's projections, Sb1's p orbital along the axis of Vzz holds 0.98 electrons, and the two across it 0.74 each on average; Sb2's p orbital along the axis of Vzz holds 0.94 electrons, and the two across it 0.73 each on average. These counts move charge from anions to cations, so they compare only between sites with like neighbours, and to about 0.03 electron. In our tests such counts followed large changes of a gradient, but not always those of about 10%.", "Where the asymmetry is near 1, Vzz's sign and axis say little."]}, "run_times": {"this_property": ["r²SCAN+rVV10 single point with electric field gradients (36 atoms, 48 k-points): 15 s on 16 vCPUs (AMD EPYC).", "r²SCAN+rVV10 single point (36 atoms, 48 k-points): 36 s on 16 vCPUs (AMD EPYC).", "Together these used 14 vCPU-minutes."]}}